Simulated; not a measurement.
{"material": "amorphous Y₆₃Sc₂₁Zr₉Hf₇ oxide", "nominal_atomic_percent": {"Hf": 2.71, "O": 61.24, "Sc": 8.14, "Y": 24.42, "Zr": 3.49}, "how_its_cells_were_made": "The learned potential PET-MAD-S 1.6 cooled 6 melts of about 98 atoms (starting temperature 3600 to 4500 K) at 91 to 890 K/ps, with its pressure corrected to DFT's, to 45% of their starting temperature, and then to 300 K in a few ps. VASP, in r²SCAN+rVV10 without spin, then relaxed each glass's atoms and volume at 0 K. Springs kept the hot anions from pairing. So fast a quench leaves more disorder than a real glass has, and the composition may really crystallise or unmix.", "cell": "Number 6 of 6. One cell's values scatter about the glass's.", "atoms_in_the_cell": {"Hf": 2, "O": 60, "Sc": 8, "Y": 24, "Zr": 4}, "structure": {"method": "A learned potential's quench, last relaxed in r²SCAN+rVV10 by our DFT code.", "cubic_cell_side_angstrom": 11.063, "positions_angstrom": {"Hf": [[4.57, 6.53, 9.52], [0.95, 10.62, 7.32]], "O": [[9.13, 3.47, 9.16], [4.12, 10.34, 3.6], [5.83, 5.71, 8.1], [2.48, 2.11, 3.52], [0.89, 1.03, 8.99], [6.18, 0.13, 8.52], [6.82, 10.14, 2.85], [7.56, 2.13, 3.84], [8.65, 5.83, 6.66], [1.65, 1.28, 0.6], [0.72, 9.36, 5.76], [10.85, 0.94, 6.4], [1.21, 9.32, 11.02], [2.86, 4.59, 2.38], [6.5, 0.7, 0.16], [2.54, 9.71, 8.4], [7.55, 9.31, 10.96], [3.0, 3.05, 7.78], [4.85, 2.2, 5.66], [5.75, 4.56, 2.2], [0.33, 5.06, 3.41], [5.98, 4.51, 5.24], [0.54, 6.31, 5.9], [2.93, 7.16, 10.7], [9.78, 10.65, 0.25], [5.13, 8.37, 8.82], [5.57, 6.82, 0.17], [3.72, 9.99, 0.52], [7.31, 0.73, 5.94], [0.47, 3.6, 0.07], [8.69, 1.98, 0.92], [9.25, 8.17, 1.93], [3.17, 8.06, 4.89], [0.83, 7.44, 2.3], [9.42, 10.71, 2.93], [8.36, 8.61, 8.07], [4.91, 10.29, 6.23], [0.39, 3.61, 6.93], [10.1, 7.65, 10.38], [6.04, 7.95, 5.6], [3.77, 1.09, 9.7], [8.65, 4.87, 3.73], [10.89, 2.55, 4.16], [9.16, 0.73, 8.97], [3.75, 7.17, 2.41], [9.1, 5.41, 1.22], [5.03, 1.76, 2.63], [2.85, 4.56, 5.37], [3.22, 6.41, 7.82], [10.92, 9.19, 8.28], [8.79, 9.65, 5.45], [2.44, 0.37, 6.14], [8.89, 2.96, 6.34], [8.04, 5.85, 9.84], [3.99, 4.62, 10.38], [0.64, 5.79, 8.88], [6.97, 7.37, 2.96], [9.37, 7.28, 4.42], [1.74, 10.06, 2.72], [6.47, 3.15, 7.88]], "Sc": [[2.62, 8.37, 1.2], [1.56, 5.26, 7.2], [6.98, 2.71, 5.83], [2.34, 9.89, 4.6], [2.27, 10.89, 10.2], [10.13, 2.26, 7.73], [8.36, 8.96, 3.6], [4.31, 5.51, 1.22]], "Y": [[10.17, 4.51, 5.29], [4.28, 0.92, 7.47], [5.76, 0.54, 4.25], [3.31, 0.6, 2.04], [10.96, 9.52, 1.74], [1.04, 3.26, 2.33], [10.04, 8.02, 6.41], [5.5, 10.02, 10.26], [1.67, 2.35, 5.56], [10.53, 1.6, 10.72], [4.54, 4.34, 6.93], [4.12, 8.34, 6.88], [7.71, 3.59, 2.24], [2.13, 6.28, 3.9], [7.31, 1.74, 9.45], [4.37, 3.51, 3.69], [7.27, 6.21, 4.86], [5.12, 8.41, 3.57], [10.16, 5.2, 10.29], [1.27, 7.81, 9.4], [7.65, 7.14, 0.63], [7.02, 9.83, 6.87], [9.32, 0.91, 4.77], [2.59, 2.97, 9.93]], "Zr": [[7.99, 11.06, 1.29], [10.04, 6.4, 2.71], [7.69, 4.92, 8.18], [9.31, 9.31, 9.63]]}}, "density": {"method": "The volume that VASP's r²SCAN+rVV10 gave after the learned potential's quench.", "known_error": "It was 4% from the measured density (root mean square) in 45 oxide glasses and dense films.", "g_per_cm3": 5.12}, "thermal_conductivity": {"method": "Calculated by the harmonic theory of Allen and Feldman, in r²SCAN+rVV10 without spin, by our plane-wave PAW DFT code. That relaxed the cell's atoms again at its volume, to 0.003 eV/Å, and found its force constants by perturbation theory, at 500 eV and Γ. They were interpolated to 4×4×4 wavevectors, with the long-ranged forces of the Born charges. A mode's diffusivity sums its couplings to the others by the heat flux, and we gave that sum's delta function a Gaussian's standard deviation of 1.1 meV, which is four spacings of the lower half of the modes. The modes have Bose–Einstein statistics, and the structure is frozen at every temperature. Anharmonicity, the long free paths of sound waves, any electrons' heat and a film's interfaces are left out.", "known_error": "It usually reads low, and it failed its check on films. For about 55 bulk oxide glasses at room temperature, it gave a median 0.8 of the measured value, and 0.65 to 1.1 for eight in ten. About a quarter of those were measured as diffusivities, which we multiplied by our own heat capacities. For 19 oxide and nitride films the median was 0.8 too, but that range was 0.5 to 1.6, and it predicted the changes between one laboratory's films no better than assuming none. In–Zn and In–Ga–Zn oxides read 0.45 to 0.75, and no oxide of Hf or Zr could be checked. Other temperatures are nearly unchecked, and the cold values can be much lower still, as Si₃N₄'s was at 100 K.", "at_300_k_w_per_m_k": 0.914, "along_x_y_and_z_at_300_k_w_per_m_k": [0.937, 0.883, 0.921], "by_temperature_w_per_m_k": {"100 K": 0.474, "150 K": 0.656, "200 K": 0.778, "250 K": 0.859, "300 K": 0.914, "400 K": 0.978, "500 K": 1.01, "600 K": 1.03}}, "dielectric_response": {"method": "Perturbation theory in r²SCAN+rVV10 by our DFT code, on a shifted 2×2×2 mesh, with the ions' part from the harmonic modes at Γ. One soft mode can dominate that part in a cell.", "known_error": "These weren't themselves checked against measurements. In 356 oxide cells both constants were a median 2% above those of a method in VASP, whose static constant erred by about 25% against measured oxides. That one was 1.6 to 1.8 times too high for five of nine films with much La or Zr, and only 0.4 to 0.6 of the four highest measured constants, those of Nb₂O₅, SrTa₂O₆, LaLuO₃ and a bismuth borate.", "electronic_dielectric_constant": 4.04, "static_dielectric_constant": 18.8, "mean_born_charges_e": {"Hf": 4.97, "O": -2.45, "Sc": 3.62, "Y": 3.73, "Zr": 4.71}}, "notes_on_the_results": {"remarks": ["3 of the 6 melts showed Bragg peaks at first, and ended amorphous only when cooled again, faster."]}, "run_times": ["r²SCAN+rVV10 relaxation, perturbation theory with a field and Allen–Feldman sums in our DFT code (98 atoms): 582 s on 16 vCPUs (AMD EPYC)."]}